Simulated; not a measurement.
{"formula": "NiMn3Sn2(PO4)6", "space_group": "P1", "property": "magnetic ground state among collinear orders", "method": {"name": "r²SCAN+U (U = 2.4 eV on Ni and 1.7 eV on Mn)", "program": "dft", "known_error": "On oxides and halides with a U in our tests, it told rightly whether a magnet has a net moment or is an antiferromagnet in 158 of 184, missed measured ordered moments by 0.3 μB on average, and gave an order to 10 of 11 that really have none. Its competing phases and elements may have used any of our builds. Put on one zero, their energies agreed within 0.13 meV per atom in nine of ten, but about one magnetic run in fifty ended in another state."}, "notes": ["The moments are spins alone, and a site's is that within a sphere whose radius is about 0.4 of its atom's shortest bond.", "A label such as Mn3 counts that element's sites, in the structure's order.", "The values with spin–orbit coupling rest on a further run, with no atom moved and the spins started along c. All the others leave it out.", "In our tests on oxides, the gap in r²SCAN with a U missed measured ones by 0.5 eV on average, and was about as often too wide as too narrow.", "With a U, an order of the d orbitals can distort a crystal far more than it really does."], "caution": "Some of these results are doubtful; see the notes after them.", "structure": {"cell": {"a": 8.301, "b": 8.436, "c": 8.547, "alpha": 61.14, "beta": 62.31, "gamma": 62.08}, "sites": [["Ni", "1a", 0, 0, 0], ["Mn", "1a", 0.3121, 0.2892, 0.2994], ["Mn", "1a", 0.5038, 0.4938, 0.4952], ["Mn", "1a", 0.7977, 0.793, 0.7981], ["Sn", "1a", 0.1506, 0.1449, 0.1477], ["Sn", "1a", 0.6505, 0.6431, 0.6471], ["P", "1a", 0.1026, 0.6904, 0.3919], ["P", "1a", 0.1946, 0.6031, 0.8989], ["P", "1a", 0.399, 0.0907, 0.7008], ["P", "1a", 0.6011, 0.8896, 0.1983], ["P", "1a", 0.7059, 0.3923, 0.0878], ["P", "1a", 0.8995, 0.1907, 0.5991], ["O", "1a", 0.0444, 0.2077, 0.3971], ["O", "1a", 0.0478, 0.6488, 0.812], ["O", "1a", 0.088, 0.8965, 0.2451], ["O", "1a", 0.1378, 0.5454, 0.319], ["O", "1a", 0.1558, 0.751, 0.9698], ["O", "1a", 0.2066, 0.3968, 0.0465], ["O", "1a", 0.2553, 0.0741, 0.9023], ["O", "1a", 0.2568, 0.6423, 0.4715], ["O", "1a", 0.33, 0.1074, 0.559], ["O", "1a", 0.3956, 0.042, 0.2162], ["O", "1a", 0.4021, 0.5801, 0.7508], ["O", "1a", 0.4696, 0.2529, 0.6446], ["O", "1a", 0.5617, 0.3254, 0.0999], ["O", "1a", 0.5641, 0.889, 0.7207], ["O", "1a", 0.5763, 0.7295, 0.4046], ["O", "1a", 0.6396, 0.8151, 0.0534], ["O", "1a", 0.6581, 0.457, 0.2435], ["O", "1a", 0.7308, 0.5553, 0.8855], ["O", "1a", 0.7357, 0.3954, 0.5767], ["O", "1a", 0.7507, 0.9566, 0.1747], ["O", "1a", 0.8218, 0.0366, 0.6483], ["O", "1a", 0.8976, 0.7103, 0.5422], ["O", "1a", 0.9112, 0.2413, 0.071], ["O", "1a", 0.9656, 0.1669, 0.7463]], "relaxed_in": "r²SCAN+U (U = 2.4 eV on Ni and 1.7 eV on Mn)", "starting_structure": "a calculated one from the Alexandria database"}, "values": {"magnetic_order": "antiferromagnetic", "kind_of_order_is_decided_in_this_method": true, "net_moment_μB_per_formula_unit": 0.0, "site_moments_μB": {"Ni": [1.71, -1.71], "Mn3": [3.36, -3.36], "Mn2": [3.33, -3.33], "Mn1": [4.05, -4.05], "O16": [0.05, -0.05], "O17": [0.05, -0.05]}, "with_spin_orbit": {"sizes_of_spin_moments_μB": {"Ni": 1.71, "Mn": {"from": 3.33, "to": 4.04}}}, "without_it_on_the_same_k_points": {"sizes_of_spin_moments_μB": {"Ni": 1.71, "Mn": {"from": 3.33, "to": 4.05}}}, "list_of_orders": [{"order": "the ground state's order (spins opposed in all of the Mn1–Mn2 pairs at 4.02 Å, all of the Mn3–Ni pairs at 4.15 Å and none of the Mn1–Ni pairs at 4.95 Å)", "energy_meV_per_magnetic_atom": -1.7}, {"order": "spins opposed in none of the Mn1–Mn2 pairs at 4.02 Å, none of the Mn3–Ni pairs at 4.15 Å and all of the Mn1–Ni pairs at 4.95 Å", "energy_meV_per_magnetic_atom": -1.5}, {"order": "parallel spins", "energy_meV_per_magnetic_atom": 0}, {"order": "Mn opposed to Ni (spins opposed in none of the Mn1–Mn2 pairs at 4.02 Å, all of the Mn3–Ni pairs at 4.15 Å and all of the Mn1–Ni pairs at 4.95 Å)", "energy_meV_per_magnetic_atom": 2.1}]}, "ground_state": {"method": "r²SCAN+U", "program": "dft", "energy_above_hull_meV_per_atom": 109}, "notes_on_the_results": {"notes": ["By their coarse meshes of k-points, the list's energies can be several meV off.", "The crystal's relaxation began in space group R3 with 36 atoms in the primitive cell, and didn't keep that symmetry.", "Spins are opposed in all of the Mn1–Mn2 pairs at 4.02 Å and in all of the Mn3–Ni pairs at 4.15 Å. The spins form (011) layers 2.5 to 3.7 Å apart, two up and two down.", "This is the lowest state found from 36 collinear starts. The list's distances and energies, per Ni or Mn atom, are from rougher runs with fewer k-points, on the structure relaxed from parallel spins. With the full k-points, and relaxed only where that promised a gain, this state lies 1.7 meV per Ni or Mn atom below parallel spins. Relaxing this order promised next to no gain, so its structure is the one to which the parallel start relaxed. The list leaves out further states, from +0.6 up.", "The electrons with a U may settle in several states, and this is the lowest that a search found in this cell. The orbitals with a U have less symmetry than the starting structure, and the atoms were free to follow."]}}